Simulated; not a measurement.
{"fragment": "SiH2Cl2", "formula": "SiH2Cl2", "covered_by": "Si*, 18 in the cell, or 15.6 a nm²", "face": "NiSi₂(111)", "about": "Part of a network of reactions for the thermal atomic layer deposition of NiSi2 on itself. The slab was cut from the crystal at rev-vdW-DF2's lattice (a = 5.437 Å), and is 10.9 Å thick, with its lowest 50% of atoms held and Si outermost. In rev-vdW-DF2 it had the lowest surface energy of 18 endings of 9 low-index faces that aren't polar, each in its smallest cell, at chemical potentials midway between those of the film's equilibria with its two neighbouring solids. In rev-vdW-DF2's tests of this slab with Cl, CO and an adatom, a finer k-mesh than the energies' moved an energy of adsorption by up to 0.02 eV (2.5%), a wider cell (where the site was the same) by 0.009 eV (1.1%), and more held layers by 0.01 eV (1.2%), where the percentages are of those energies' mean size.", "method": "Plane-wave PAW DFT in our DFT code. rev-vdW-DF2 made the structures and vibrations, from starts that learned potentials proposed, and r²SCAN+rVV10, optB88-vdW and RPBE are single points on those structures. optB88-vdW is close kin to rev-vdW-DF2, so their agreement shows little. RPBE has no dispersion, so it binds large fragments too weakly, to the slab and to each other. A star marks what is adsorbed. Energies are electronic, with no zero-point energy unless they say so. PET-MAD ran with D3 dispersion. The slab is Ni36Si72, with its lowest 54 atoms held, in a cell of 1.15 nm² by 32.5 Å, with a dipole correction. Its k-mesh is 2×2 shifted for structures and 3×3 shifted for energies, which are extrapolated from a Gaussian smearing of 0.2 eV. Each energy had a search for lower electronic states. rev-vdW-DF2's also tested for a magnet, and the other methods have spin only where it found one. In a bond or a structure the slab's atoms are marked (s) and the layer's (l), and z is from the slab's highest atom under the layer alone. Atoms count as bonded within 1.22 times the sum of their covalent radii plus 0.1 Å, and hollows of different stacking aren't told apart. Wavenumbers are with the slab held still, so by the reduced mass the stretch of a bond to one of its atoms is too low, by up to about half where that atom is much the lighter. The layer is held still too, so the stretch of a heavy atom's bond to one of its light atoms can be several times too low. The layer serves as the surface. Its atoms stay near their places in the lowest arrangement found in which all touch the slab, and none of the slab's moves by over about 1.8 Å. Each energy is taken against that layer alone. Whatever the equation names is added to the whole layer. Whether such a layer would form, or last at a process's temperature, isn't tested here.", "the_layer_alone_in_rev-vdW-DF2": {"copies_by_their_bonds": {"Si to 1 Ni and 3 Si": 9, "Si to 1 Si": 9}, "contacts_of_bonding_length_between_copies": {"Si–Si": 27}}, "known_errors": ["Against 9 binding energies of H, O and small molecules on Ru, Rh and Ir, derived from measurements, the mean absolute error was 0.33 eV (29% of the mean size) in rev-vdW-DF2, 0.49 (43%) in r²SCAN+rVV10, 0.33 (29%) in optB88-vdW and 0.29 (25%) in RPBE. In rev-vdW-DF2, all of them were too strong. RPBE's error is mostly that of NH₃ and two alkanes, which it binds too weakly or not at all. In rev-vdW-DF2, 7 differences between them of over 0.2 eV (0.61 on average) were 25% off, and 100% had the right sign. So rev-vdW-DF2 missed our pass mark (0.2 eV and 25%, with differences under 50% off and 85% right in sign). Trends between faces are barely tested. No measured case had a halogen, a precursor or a large ligand, or was on Mo or a compound.", "That check is of clean faces. Among spectators only two values were checked, water's binding among O on Ru and CO's barrier to burning among O on Rh (with 0.44 of a layer, against the measured 0.5), and the mean absolute error was 0.18 eV (20% of the mean size) in rev-vdW-DF2, 0.33 (37%) in r²SCAN+rVV10, 0.18 (21%) in optB88-vdW and 0.27 (30%) in RPBE. These are too few for a pass.", "A lower arrangement may exist. A fragment that is no step's reactant has seldom had such a start.", "Of 161 random states and tops on covered faces, a search twice as long from another seed found one lower by over 0.1 eV for 29 (18%), by 1.12 eV at most, and only a higher one for 25. It found one for 1 of the 2 that had none.", "In 14 random cases with no spin in the narrower cells, VASP's r²SCAN+rVV10 gave the saddles' heights over their two ends within 0.008 eV of this program's on average (1.0% of their mean size), and 0.04 eV at worst."], "search": "The learned potential PET-MAD relaxed 112 starts, and then 64 changes to the lowest. The starts brought the free molecule down onto the layer, so a lower form may lie behind a barrier. Another learned potential relaxed the lowest again, with more starts. DFT relaxed 5 of the proposed structures.", "reaction": "SiH2Cl2(g) → SiH2Cl2*", "its_energy_eV": {"covered": {"rev-vdW-DF2": -0.31, "r²SCAN+rVV10": -0.32, "optB88-vdW": -0.4, "RPBE": 0.2, "range": "0.60 eV, 195% of their mean size (0.09 eV without RPBE)", "signs": "differ, but only by RPBE's"}, "clean": {"rev-vdW-DF2": -0.36, "r²SCAN+rVV10": -0.37, "optB88-vdW": -0.45, "RPBE": 0.19}}, "rise_from_the_clean_face_eV": {"rev-vdW-DF2": 0.04, "r²SCAN+rVV10": 0.04, "optB88-vdW": 0.05, "RPBE": 0.01, "range": "0.04 eV, of values near zero (0.01 eV without RPBE)", "signs": "too near zero to tell"}, "in_rev-vdW-DF2": {"bonded": "no bond to the slab", "bonded_on_the_clean_face": "no bond to the slab", "bonds_to_the_slab_Å": "none, and the nearest contact is 3.23 Å", "own_bonds_Å": {"Cl1–Si2": 2.06, "Si2–H3": 1.48, "Si2–H4": 1.49, "Si2–Cl5": 2.06}, "bader_charge_e": -0.05, "bader_charges_e": {"Cl1": -0.76, "Si2": 2.74, "H3": -0.63, "H4": -0.64, "Cl5": -0.76}, "work_function_eV": {"the_layer_alone": 4.77, "with_it": 4.59}, "wavenumbers_cm-1": "9 12 21 40 43 76 176 493 547 562 677 826 910 2175 2211", "structure_Å": "Cl1 0.00 0.00 5.86; Si2 1.65 -1.20 6.13; H3 2.12 -1.02 7.52; H4 2.67 -0.85 5.12; Cl5 1.12 -3.18 5.89"}, "run_times": ["a search for a fragment's layers with the learned potential PET-MAD (129 atoms): 3,088 s on 16 vCPUs (AMD EPYC).", "anneals by molecular dynamics, and relaxations with a learned potential, and not DFT (126 atoms): 99 s on one shared H100.", "relaxations with a learned potential, and not DFT, 2 runs (126 to 131 atoms): 1 to 16 s each on one shared H100.", "rev-vdW-DF2 relaxation of a slab in our DFT code, 6 runs (126 to 131 atoms): 89 to 711 s each on 16 vCPUs (AMD EPYC, Intel Xeon).", "rev-vdW-DF2 single point on a slab in our DFT code, with a search for lower electronic states, 4 runs (126 to 131 atoms): 61 to 935 s each on 16 vCPUs (AMD EPYC, Intel Xeon).", "a search for a fragment's poses with the learned potential PET-MAD (131 atoms): 504 s on 16 vCPUs (AMD EPYC).", "r²SCAN+rVV10 single point on a slab in our DFT code, with a search for lower electronic states, 2 runs (126 to 131 atoms): 208 to 257 s each on 16 vCPUs (AMD EPYC).", "optB88-vdW single point on a slab in our DFT code, with a search for lower electronic states, 2 runs (126 to 131 atoms): 96 to 178 s each on 16 vCPUs (Intel Xeon).", "RPBE single point on a slab in our DFT code, with a search for lower electronic states, 2 runs (126 to 131 atoms): 45 to 244 s each on 16 vCPUs (AMD EPYC, Intel Xeon).", "rev-vdW-DF2 force constants of an adsorbate by finite differences in our DFT code (131 atoms): 550 s on 16 vCPUs (AMD EPYC)."]}